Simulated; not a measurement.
{"material": "amorphous Ta₀.₇In₀.₃O₂.₂ on GaN", "family": "amorphous insulators on GaN and silicon carbide", "design": {"channel": "GaN", "host": "Ta", "guest": "In", "share": 0.3, "nitrogen": 0}, "what": "one periodic stack of amorphous Ta₀.₇In₀.₃O₂.₂ and GaN(0001), with two interfaces", "formula": "Ga120In10Ta24H18N120O84", "method": "Quenched from the melt with the learned potential PET-MAD, and partly relaxed in r²SCAN with the channel's inner planes held. The barriers use this stack's line-up, HSE06 edges for the channel, and dielectric-dependent PBE0 edges for the vibrating glass. The channel is two mirrored halves, whose backs are capped with hydrogen and face each other across a gap.", "check_against_measurements": {"summary": "Barriers for holes were compared with 18 photoemission values from three groups, mostly of simple oxides on GaN. A change of insulator within one group's values was 0.63 eV off, against 1.03 eV for predicting no change, but among the metal oxides alone it was hardly better than predicting no change. Barriers for electrons failed the same check (1.6 eV off, no better than no change), and oxynitrides, the interface's own dipole and the other properties are unchecked.", "properties": {"barrier for holes": {"bar": "missed, with an error in a change of 0.63 eV, where 0.5 was allowed and predicting no change gives 1.03", "least_change_taken_as_resolved": "0.65 eV"}}, "failed": {"barrier for electrons": "an error in a change of 1.63 eV, against a bar of 0.50 and 1.60 for predicting no change"}}, "known_limit": "Against 12 measured cases on GaN and SiC, ten of this method's conduction edges were within about 0.8 eV, as often high as low. MgO's was about 3 eV too low, and that of an oxide of Al and Ti 1.5 eV too high. So a change in the barrier for electrons between insulators was no better than predicting none.", "caveats": ["By our own rule, a cell is partly crystallised if its cations' strongest Bragg peak is over half a perfect crystal's. Glassy ones have 0.15 to 0.4 of it, and some lie between.", "The hybrid's gaps of these glasses can miss those of real films by about 2 eV either way. Silica's is 9.9 eV against a measured 8.9 (Afanas'ev and Stesmans, 2000), and MgO's barriers on GaN are 2.3 eV for holes and 0.1 for electrons, against a measured 1.2 and 2.8 (Supardan and colleagues, 2019)."], "against_photoemission": "This very pair wasn't compared. In the check's Ta₂O₅ on GaN, the insulator's conduction edge over the channel's valence edge is 0.78 eV above one group's measured value, and the barrier for holes is 0.44 eV above one group's measured value. This design may miss by another amount.", "quench_ps": 13.8, "partly_crystallised": false, "strongest_bragg_peak_of_the_cations": 0.313, "barriers_ev": {"electrons": 1.608, "holes": 0.649}, "r2scan_gap_at_one_k_point_ev": 2.134, "largest_force_left_ev_angstrom": 0.088, "structure_from_learned_potential": {"lattice_angstrom": [[9.567, 5.524, 0.0], [-9.567, 5.524, 0.0], [0.0, 0.0, 46.847]], "sites_fractional": [["Ga", 0.0088, 0.5058, 0.5983], ["Ga", 0.1745, 0.8385, 0.6009], ["Ga", 0.0062, 0.0, 0.5963], ["Ga", 0.1604, 0.3292, 0.5999], ["Ga", 0.3401, 0.6706, 0.5986], ["Ga", 0.3357, 0.1679, 0.5975], ["Ga", 0.5026, 0.5025, 0.6002], ["Ga", 0.6749, 0.8394, 0.5952], ["Ga", 0.502, 0.0032, 0.5984], ["Ga", 0.6711, 0.3345, 0.6], ["Ga", 0.838, 0.6701, 0.5999], ["Ga", 0.8332, 0.1674, 0.5976], ["N", 0.1754, 0.673, 0.5854], ["N", 0.3357, 0.0015, 0.5845], ["N", 0.1705, 0.1705, 0.5848], ["N", 0.3321, 0.4975, 0.5868], ["N", 0.505, 0.8374, 0.5847], ["N", 0.5048, 0.3378, 0.5866], ["N", 0.6697, 0.6666, 0.5851], ["N", 0.841, 0.0049, 0.5838], ["N", 0.6671, 0.169, 0.5845], ["N", 0.8372, 0.5025, 0.5863], ["N", 0.006, 0.8301, 0.5847], ["N", 0.9999, 0.3356, 0.5847], ["Ga", 0.1679, 0.6682, 0.5438], ["Ga", 0.333, 0.9993, 0.5434], ["Ga", 0.1673, 0.1677, 0.5433], ["Ga", 0.3329, 0.4992, 0.5442], ["Ga", 0.5, 0.8341, 0.5431], ["Ga", 0.5012, 0.3343, 0.5441], ["Ga", 0.6673, 0.6657, 0.5434], ["Ga", 0.8347, 0.0012, 0.5426], ["Ga", 0.6665, 0.1671, 0.5433], ["Ga", 0.8337, 0.5003, 0.5442], ["Ga", 0.001, 0.8318, 0.5435], ["Ga", 0.0001, 0.3338, 0.5434], ["N", 0.0, 0.5, 0.5298], ["N", 0.1667, 0.8333, 0.5298], ["N", 0.0, 0.0, 0.5298], ["N", 0.1667, 0.3333, 0.5298], ["N", 0.3333, 0.6667, 0.5298], ["N", 0.3333, 0.1667, 0.5298], ["N", 0.5, 0.5, 0.5298], ["N", 0.6667, 0.8333, 0.5298], ["N", 0.5, 0.0, 0.5298], ["N", 0.6667, 0.3333, 0.5298], ["N", 0.8333, 0.6667, 0.5298], ["N", 0.8333, 0.1667, 0.5298], ["Ga", 0.0, 0.5, 0.488], ["Ga", 0.1667, 0.8333, 0.488], ["Ga", 0.0, 0.0, 0.488], ["Ga", 0.1667, 0.3333, 0.488], ["Ga", 0.3333, 0.6667, 0.488], ["Ga", 0.3333, 0.1667, 0.488], ["Ga", 0.5, 0.5, 0.488], ["Ga", 0.6667, 0.8333, 0.488], ["Ga", 0.5, 0.0, 0.488], ["Ga", 0.6667, 0.3333, 0.488], ["Ga", 0.8333, 0.6667, 0.488], ["Ga", 0.8333, 0.1667, 0.488], ["N", 0.1667, 0.6667, 0.4744], ["N", 0.3333, 1.0, 0.4744], ["N", 0.1667, 0.1667, 0.4744], ["N", 0.3333, 0.5, 0.4744], ["N", 0.5, 0.8333, 0.4744], ["N", 0.5, 0.3333, 0.4744], ["N", 0.6667, 0.6667, 0.4744], ["N", 0.8333, 1.0, 0.4744], ["N", 0.6667, 0.1667, 0.4744], ["N", 0.8333, 0.5, 0.4744], ["N", 0.0, 0.8333, 0.4744], ["N", 1.0, 0.3333, 0.4744], ["Ga", 0.1667, 0.6667, 0.4326], ["Ga", 0.3333, 1.0, 0.4326], ["Ga", 0.1667, 0.1667, 0.4326], ["Ga", 0.3333, 0.5, 0.4326], ["Ga", 0.5, 0.8333, 0.4326], ["Ga", 0.5, 0.3333, 0.4326], ["Ga", 0.6667, 0.6667, 0.4326], ["Ga", 0.8333, 1.0, 0.4326], ["Ga", 0.6667, 0.1667, 0.4326], ["Ga", 0.8333, 0.5, 0.4326], ["Ga", 0.0, 0.8333, 0.4326], ["Ga", 1.0, 0.3333, 0.4326], ["N", 0.0, 0.5, 0.4189], ["N", 0.1667, 0.8333, 0.4189], ["N", 0.0, 0.0, 0.4189], ["N", 0.1667, 0.3333, 0.4189], ["N", 0.3333, 0.6667, 0.4189], ["N", 0.3333, 0.1667, 0.4189], ["N", 0.5, 0.5, 0.4189], ["N", 0.6667, 0.8333, 0.4189], ["N", 0.5, 0.0, 0.4189], ["N", 0.6667, 0.3333, 0.4189], ["N", 0.8333, 0.6667, 0.4189], ["N", 0.8333, 0.1667, 0.4189], ["Ga", 0.0, 0.5, 0.3772], ["Ga", 0.1667, 0.8333, 0.3772], ["Ga", 0.0, 0.0, 0.3772], ["Ga", 0.1667, 0.3333, 0.3772], ["Ga", 0.3333, 0.6667, 0.3772], ["Ga", 0.3333, 0.1667, 0.3772], ["Ga", 0.5, 0.5, 0.3772], ["Ga", 0.6667, 0.8333, 0.3772], ["Ga", 0.5, 0.0, 0.3772], ["Ga", 0.6667, 0.3333, 0.3772], ["Ga", 0.8333, 0.6667, 0.3772], ["Ga", 0.8333, 0.1667, 0.3772], ["N", 0.1667, 0.6667, 0.3635], ["N", 0.3333, 1.0, 0.3635], ["N", 0.1667, 0.1667, 0.3635], ["N", 0.3333, 0.5, 0.3635], ["N", 0.5, 0.8333, 0.3635], ["N", 0.5, 0.3333, 0.3635], ["N", 0.6667, 0.6667, 0.3635], ["N", 0.8333, 1.0, 0.3635], ["N", 0.6667, 0.1667, 0.3635], ["N", 0.8333, 0.5, 0.3635], ["N", 0.0, 0.8333, 0.3635], ["N", 1.0, 0.3333, 0.3635], ["H", 0.3333, 1.0, 0.3417], ["H", 0.1667, 0.1667, 0.3417], ["H", 0.3333, 0.5, 0.3417], ["H", 0.5, 0.8333, 0.3417], ["H", 0.6667, 0.6667, 0.3417], ["H", 0.6667, 0.1667, 0.3417], ["H", 0.8333, 0.5, 0.3417], ["H", 0.0, 0.8333, 0.3417], ["H", 1.0, 0.3333, 0.3417], ["Ga", 0.0009, 0.5029, 0.0017], ["Ga", 0.1601, 0.8394, 0.998], ["Ga", 0.9971, 0.0035, 0.0017], ["Ga", 0.1685, 0.3372, 0.002], ["Ga", 0.331, 0.6747, 0.0012], ["Ga", 0.3281, 0.1687, 0.999], ["Ga", 0.5021, 0.5019, 0.0008], ["Ga", 0.6635, 0.8341, 0.0009], ["Ga", 0.4997, 0.0047, 0.0005], ["Ga", 0.668, 0.3348, 0.9998], ["Ga", 0.8378, 0.668, 0.0033], ["Ga", 0.8346, 0.1724, 0.0004], ["N", 0.1632, 0.6742, 0.0137], ["N", 0.3299, 0.0022, 0.0127], ["N", 0.1649, 0.1704, 0.0148], ["N", 0.3376, 0.5079, 0.0138], ["N", 0.4992, 0.8365, 0.0141], ["N", 0.4991, 0.333, 0.0126], ["N", 0.6697, 0.6702, 0.0138], ["N", 0.8282, 0.0017, 0.0136], ["N", 0.6662, 0.1694, 0.0142], ["N", 0.832, 0.4975, 0.0153], ["N", 0.0004, 0.8396, 0.0152], ["N", 0.0015, 0.336, 0.0148], ["Ga", 0.1659, 0.6682, 0.0554], ["Ga", 0.3324, 1.0, 0.0547], ["Ga", 0.1669, 0.1671, 0.0558], ["Ga", 0.3342, 0.5013, 0.0556], ["Ga", 0.4999, 0.8339, 0.0557], ["Ga", 0.4999, 0.3325, 0.0549], ["Ga", 0.6672, 0.6674, 0.0557], ["Ga", 0.8327, 0.0004, 0.0554], ["Ga", 0.6667, 0.1671, 0.0555], ["Ga", 0.833, 0.4987, 0.0562], ["Ga", 0.0014, 0.8346, 0.0561], ["Ga", 1.0, 0.3333, 0.0559], ["N", 0.0, 0.5, 0.0691], ["N", 0.1667, 0.8333, 0.0691], ["N", 0.0, 0.0, 0.0691], ["N", 0.1667, 0.3333, 0.0691], ["N", 0.3333, 0.6667, 0.0691], ["N", 0.3333, 0.1667, 0.0691], ["N", 0.5, 0.5, 0.0691], ["N", 0.6667, 0.8333, 0.0691], ["N", 0.5, 0.0, 0.0691], ["N", 0.6667, 0.3333, 0.0691], ["N", 0.8333, 0.6667, 0.0691], ["N", 0.8333, 0.1667, 0.0691], ["Ga", 0.0, 0.5, 0.1109], ["Ga", 0.1667, 0.8333, 0.1109], ["Ga", 0.0, 0.0, 0.1109], ["Ga", 0.1667, 0.3333, 0.1109], ["Ga", 0.3333, 0.6667, 0.1109], ["Ga", 0.3333, 0.1667, 0.1109], ["Ga", 0.5, 0.5, 0.1109], ["Ga", 0.6667, 0.8333, 0.1109], ["Ga", 0.5, 0.0, 0.1109], ["Ga", 0.6667, 0.3333, 0.1109], ["Ga", 0.8333, 0.6667, 0.1109], ["Ga", 0.8333, 0.1667, 0.1109], ["N", 0.1667, 0.6667, 0.1245], ["N", 0.3333, 1.0, 0.1245], ["N", 0.1667, 0.1667, 0.1245], ["N", 0.3333, 0.5, 0.1245], ["N", 0.5, 0.8333, 0.1245], ["N", 0.5, 0.3333, 0.1245], ["N", 0.6667, 0.6667, 0.1245], ["N", 0.8333, 1.0, 0.1245], ["N", 0.6667, 0.1667, 0.1245], ["N", 0.8333, 0.5, 0.1245], ["N", 0.0, 0.8333, 0.1245], ["N", 1.0, 0.3333, 0.1245], ["Ga", 0.1667, 0.6667, 0.1663], ["Ga", 0.3333, 1.0, 0.1663], ["Ga", 0.1667, 0.1667, 0.1663], ["Ga", 0.3333, 0.5, 0.1663], ["Ga", 0.5, 0.8333, 0.1663], ["Ga", 0.5, 0.3333, 0.1663], ["Ga", 0.6667, 0.6667, 0.1663], ["Ga", 0.8333, 1.0, 0.1663], ["Ga", 0.6667, 0.1667, 0.1663], ["Ga", 0.8333, 0.5, 0.1663], ["Ga", 0.0, 0.8333, 0.1663], ["Ga", 1.0, 0.3333, 0.1663], ["N", 0.0, 0.5, 0.18], ["N", 0.1667, 0.8333, 0.18], ["N", 0.0, 0.0, 0.18], ["N", 0.1667, 0.3333, 0.18], ["N", 0.3333, 0.6667, 0.18], ["N", 0.3333, 0.1667, 0.18], ["N", 0.5, 0.5, 0.18], ["N", 0.6667, 0.8333, 0.18], ["N", 0.5, 0.0, 0.18], ["N", 0.6667, 0.3333, 0.18], ["N", 0.8333, 0.6667, 0.18], ["N", 0.8333, 0.1667, 0.18], ["Ga", 0.0, 0.5, 0.2218], ["Ga", 0.1667, 0.8333, 0.2218], ["Ga", 0.0, 0.0, 0.2218], ["Ga", 0.1667, 0.3333, 0.2218], ["Ga", 0.3333, 0.6667, 0.2218], ["Ga", 0.3333, 0.1667, 0.2218], ["Ga", 0.5, 0.5, 0.2218], ["Ga", 0.6667, 0.8333, 0.2218], ["Ga", 0.5, 0.0, 0.2218], ["Ga", 0.6667, 0.3333, 0.2218], ["Ga", 0.8333, 0.6667, 0.2218], ["Ga", 0.8333, 0.1667, 0.2218], ["N", 0.1667, 0.6667, 0.2354], ["N", 0.3333, 1.0, 0.2354], ["N", 0.1667, 0.1667, 0.2354], ["N", 0.3333, 0.5, 0.2354], ["N", 0.5, 0.8333, 0.2354], ["N", 0.5, 0.3333, 0.2354], ["N", 0.6667, 0.6667, 0.2354], ["N", 0.8333, 1.0, 0.2354], ["N", 0.6667, 0.1667, 0.2354], ["N", 0.8333, 0.5, 0.2354], ["N", 0.0, 0.8333, 0.2354], ["N", 1.0, 0.3333, 0.2354], ["H", 0.3333, 1.0, 0.2572], ["H", 0.1667, 0.1667, 0.2572], ["H", 0.3333, 0.5, 0.2572], ["H", 0.5, 0.8333, 0.2572], ["H", 0.6667, 0.6667, 0.2572], ["H", 0.6667, 0.1667, 0.2572], ["H", 0.8333, 0.5, 0.2572], ["H", 0.0, 0.8333, 0.2572], ["H", 1.0, 0.3333, 0.2572], ["O", 0.3739, 0.0774, 0.7897], ["Ta", 0.9696, 0.9782, 0.7615], ["Ta", 0.368, 0.1866, 0.8809], ["O", 0.0872, 0.4477, 0.9096], ["Ta", 0.6126, 0.7919, 0.777], ["O", 0.5048, 0.0248, 0.6377], ["O", 0.1042, 0.2551, 0.6974], ["O", 0.5065, 0.9294, 0.9089], ["O", 0.0218, 0.4642, 0.8551], ["O", 0.2136, 0.561, 0.6972], ["O", 0.7915, 0.8179, 0.7731], ["Ta", 0.2441, 0.2229, 0.7181], ["O", 0.8059, 0.9714, 0.9097], ["O", 0.1002, 0.1763, 0.9134], ["Ta", 0.0836, 0.3721, 0.8306], ["In", 0.5624, 0.038, 0.871], ["Ta", 0.5914, 0.6639, 0.9356], ["O", 0.4051, 0.9501, 0.8432], ["O", 0.654, 0.0202, 0.6877], ["Ta", 0.8357, 0.0551, 0.8261], ["O", 0.8767, 0.0019, 0.7321], ["O", 0.5424, 0.5249, 0.9621], ["O", 0.7094, 0.3502, 0.9607], ["O", 0.0815, 0.8938, 0.8102], ["O", 0.9848, 0.6142, 0.6911], ["Ta", 0.3296, 0.0351, 0.6648], ["O", 0.2295, 0.0922, 0.6894], ["O", 0.3009, 0.6844, 0.962], ["O", 0.7566, 0.6175, 0.8087], ["O", 0.5992, 0.3327, 0.8104], ["O", 0.0576, 0.8824, 0.7447], ["O", 0.5524, 0.6861, 0.7396], ["O", 0.4022, 0.213, 0.734], ["Ta", 0.2727, 0.9593, 0.8201], ["O", 0.9783, 0.8408, 0.6911], ["O", 0.3128, 0.6627, 0.8752], ["O", 0.2868, 0.1659, 0.9611], ["O", 0.6102, 0.7047, 0.8927], ["O", 0.8756, 0.2457, 0.8125], ["O", 0.2952, 0.6322, 0.7554], ["Ta", 0.9719, 0.716, 0.932], ["O", 0.6684, 0.9267, 0.8097], ["O", 0.1496, 0.7225, 0.9154], ["In", 0.6713, 0.8906, 0.7164], ["In", 0.6794, 0.0198, 0.9367], ["O", 0.686, 0.8355, 0.6348], ["O", 0.281, 0.1083, 0.8458], ["O", 0.5956, 0.9247, 0.7554], ["Ta", 0.0782, 0.773, 0.7152], ["O", 0.7747, 0.6964, 0.9273], ["O", 0.5344, 0.491, 0.85], ["O", 0.7584, 0.0991, 0.86], ["Ta", 0.8544, 0.3681, 0.9387], ["O", 0.9916, 0.9995, 0.963], ["O", 0.9683, 0.5617, 0.8009], ["O", 0.2508, 0.7855, 0.7993], ["Ta", 0.1356, 0.0632, 0.936], ["O", 0.4675, 0.7332, 0.692], ["O", 0.3719, 0.6923, 0.6384], ["O", 0.2597, 0.4383, 0.8433], ["O", 0.9614, 0.0643, 0.7968], ["Ta", 0.5697, 0.5011, 0.8122], ["O", 0.3736, 0.3443, 0.8937], ["In", 0.9433, 0.7102, 0.8293], ["Ta", 0.9764, 0.2213, 0.6682], ["O", 0.6894, 0.3327, 0.6398], ["O", 0.1306, 0.4535, 0.7935], ["O", 0.9075, 0.6602, 0.9683], ["O", 0.1004, 0.2897, 0.6376], ["O", 0.3303, 0.1478, 0.6362], ["O", 0.193, 0.3688, 0.9631], ["O", 0.8466, 0.9179, 0.853], ["Ta", 0.1376, 0.6281, 0.8787], ["O", 0.6961, 0.7479, 0.6834], ["O", 0.142, 0.1578, 0.7509], ["O", 0.5435, 0.2125, 0.8802], ["O", 0.6737, 0.2938, 0.7601], ["O", 0.354, 0.4216, 0.7186], ["O", 0.4562, 0.3915, 0.7784], ["Ta", 0.1459, 0.6248, 0.7795], ["O", 0.5038, 0.1515, 0.6821], ["O", 0.0218, 0.4804, 0.9621], ["O", 0.8572, 0.2992, 0.6788], ["O", 0.5049, 0.5325, 0.6401], ["In", 0.8561, 0.4978, 0.6592], ["O", 0.2501, 0.8585, 0.6953], ["Ta", 0.5382, 0.698, 0.6569], ["O", 0.8375, 0.6725, 0.6403], ["In", 0.1986, 0.6749, 0.664], ["O", 0.0339, 0.5322, 0.6371], ["O", 0.0195, 0.1956, 0.85], ["O", 0.8574, 0.6923, 0.8702], ["In", 0.7917, 0.3635, 0.7972], ["O", 0.7947, 0.2286, 0.9105], ["Ta", 0.6611, 0.1489, 0.6632], ["Ta", 0.4923, 0.2478, 0.7698], ["O", 0.8917, 0.5312, 0.9163], ["O", 0.5074, 0.0088, 0.9618], ["O", 0.5085, 0.6343, 0.801], ["In", 0.338, 0.902, 0.9335], ["O", 0.8354, 0.1893, 0.9615], ["O", 0.2156, 0.8543, 0.6405], ["O", 0.8911, 0.0287, 0.6738], ["O", 0.0042, 0.9603, 0.6337], ["In", 0.4088, 0.534, 0.8752], ["Ta", 0.2121, 0.5123, 0.9409], ["Ta", 0.8144, 0.8176, 0.8871], ["O", 0.0038, 0.8841, 0.9112], ["In", 0.9335, 0.1726, 0.8911], ["O", 0.0714, 0.6527, 0.7453], ["Ta", 0.8766, 0.8532, 0.6619], ["Ta", 0.36, 0.5933, 0.7221], ["O", 0.1273, 0.7528, 0.854], ["O", 0.8023, 0.1458, 0.6361], ["O", 0.6337, 0.8175, 0.9598], ["O", 0.2837, 0.0468, 0.9104], ["O", 0.3909, 0.5711, 0.9229], ["O", 0.1538, 0.8663, 0.9574]]}, "structure_after_r2scan": {"lattice_angstrom": [[9.567, 5.524, 0.0], [-9.567, 5.524, 0.0], [0.0, 0.0, 46.847]], "sites_fractional": [["Ga", 0.0069, 0.5041, 0.5981], ["Ga", 0.1729, 0.8368, 0.6005], ["Ga", 0.0045, 0.9985, 0.5965], ["Ga", 0.1584, 0.3275, 0.6001], ["Ga", 0.3385, 0.6694, 0.5982], ["Ga", 0.3342, 0.1668, 0.5974], ["Ga", 0.5009, 0.5013, 0.5999], ["Ga", 0.6726, 0.8377, 0.5952], ["Ga", 0.5006, 0.002, 0.5983], ["Ga", 0.6696, 0.3331, 0.5999], ["Ga", 0.8364, 0.6688, 0.5996], ["Ga", 0.8314, 0.1658, 0.5978], ["N", 0.1738, 0.6715, 0.5852], ["N", 0.3346, 0.0006, 0.5843], ["N", 0.1687, 0.169, 0.5848], ["N", 0.3301, 0.496, 0.5867], ["N", 0.5036, 0.8365, 0.5845], ["N", 0.5035, 0.3367, 0.5864], ["N", 0.6682, 0.6656, 0.5849], ["N", 0.8392, 0.0034, 0.5839], ["N", 0.6659, 0.1678, 0.5844], ["N", 0.8356, 0.5013, 0.5861], ["N", 0.0046, 0.8291, 0.5846], ["N", 0.9982, 0.3339, 0.5848], ["Ga", 0.1677, 0.6681, 0.5437], ["Ga", 0.333, 0.9993, 0.5433], ["Ga", 0.1671, 0.1676, 0.5433], ["Ga", 0.3325, 0.4989, 0.5443], ["Ga", 0.4999, 0.8342, 0.5431], ["Ga", 0.5011, 0.3342, 0.5441], ["Ga", 0.6671, 0.6657, 0.5434], ["Ga", 0.8345, 0.0012, 0.5427], ["Ga", 0.6663, 0.167, 0.5434], ["Ga", 0.8335, 0.5002, 0.5441], ["Ga", 0.0008, 0.8318, 0.5435], ["Ga", 0.9999, 0.3335, 0.5435], ["N", 0.0, 0.5, 0.5298], ["N", 0.1667, 0.8333, 0.5298], ["N", 0.0, 0.0, 0.5298], ["N", 0.1667, 0.3333, 0.5298], ["N", 0.3333, 0.6667, 0.5298], ["N", 0.3333, 0.1667, 0.5298], ["N", 0.5, 0.5, 0.5298], ["N", 0.6667, 0.8333, 0.5298], ["N", 0.5, 0.0, 0.5298], ["N", 0.6667, 0.3333, 0.5298], ["N", 0.8333, 0.6667, 0.5298], ["N", 0.8333, 0.1667, 0.5298], ["Ga", 0.0, 0.5, 0.488], ["Ga", 0.1667, 0.8333, 0.488], ["Ga", 0.0, 0.0, 0.488], ["Ga", 0.1667, 0.3333, 0.488], ["Ga", 0.3333, 0.6667, 0.488], ["Ga", 0.3333, 0.1667, 0.488], ["Ga", 0.5, 0.5, 0.488], ["Ga", 0.6667, 0.8333, 0.488], ["Ga", 0.5, 0.0, 0.488], ["Ga", 0.6667, 0.3333, 0.488], ["Ga", 0.8333, 0.6667, 0.488], ["Ga", 0.8333, 0.1667, 0.488], ["N", 0.1667, 0.6667, 0.4744], ["N", 0.3333, 1.0, 0.4744], ["N", 0.1667, 0.1667, 0.4744], ["N", 0.3333, 0.5, 0.4744], ["N", 0.5, 0.8333, 0.4744], ["N", 0.5, 0.3333, 0.4744], ["N", 0.6667, 0.6667, 0.4744], ["N", 0.8333, 1.0, 0.4744], ["N", 0.6667, 0.1667, 0.4744], ["N", 0.8333, 0.5, 0.4744], ["N", 0.0, 0.8333, 0.4744], ["N", 1.0, 0.3333, 0.4744], ["Ga", 0.1667, 0.6667, 0.4326], ["Ga", 0.3333, 1.0, 0.4326], ["Ga", 0.1667, 0.1667, 0.4326], ["Ga", 0.3333, 0.5, 0.4326], ["Ga", 0.5, 0.8333, 0.4326], ["Ga", 0.5, 0.3333, 0.4326], ["Ga", 0.6667, 0.6667, 0.4326], ["Ga", 0.8333, 1.0, 0.4326], ["Ga", 0.6667, 0.1667, 0.4326], ["Ga", 0.8333, 0.5, 0.4326], ["Ga", 0.0, 0.8333, 0.4326], ["Ga", 1.0, 0.3333, 0.4326], ["N", 0.0, 0.5, 0.4189], ["N", 0.1667, 0.8333, 0.4189], ["N", 0.0, 0.0, 0.4189], ["N", 0.1667, 0.3333, 0.4189], ["N", 0.3333, 0.6667, 0.4189], ["N", 0.3333, 0.1667, 0.4189], ["N", 0.5, 0.5, 0.4189], ["N", 0.6667, 0.8333, 0.4189], ["N", 0.5, 0.0, 0.4189], ["N", 0.6667, 0.3333, 0.4189], ["N", 0.8333, 0.6667, 0.4189], ["N", 0.8333, 0.1667, 0.4189], ["Ga", 0.0, 0.5, 0.3772], ["Ga", 0.1667, 0.8333, 0.3772], ["Ga", 0.0, 0.0, 0.3772], ["Ga", 0.1667, 0.3333, 0.3772], ["Ga", 0.3333, 0.6667, 0.3772], ["Ga", 0.3333, 0.1667, 0.3772], ["Ga", 0.5, 0.5, 0.3772], ["Ga", 0.6667, 0.8333, 0.3772], ["Ga", 0.5, 0.0, 0.3772], ["Ga", 0.6667, 0.3333, 0.3772], ["Ga", 0.8333, 0.6667, 0.3772], ["Ga", 0.8333, 0.1667, 0.3772], ["N", 0.1667, 0.6667, 0.3635], ["N", 0.3333, 1.0, 0.3635], ["N", 0.1667, 0.1667, 0.3635], ["N", 0.3333, 0.5, 0.3635], ["N", 0.5, 0.8333, 0.3635], ["N", 0.5, 0.3333, 0.3635], ["N", 0.6667, 0.6667, 0.3635], ["N", 0.8333, 1.0, 0.3635], ["N", 0.6667, 0.1667, 0.3635], ["N", 0.8333, 0.5, 0.3635], ["N", 0.0, 0.8333, 0.3635], ["N", 1.0, 0.3333, 0.3635], ["H", 0.3333, 1.0, 0.3417], ["H", 0.1667, 0.1667, 0.3417], ["H", 0.3333, 0.5, 0.3417], ["H", 0.5, 0.8333, 0.3417], ["H", 0.6667, 0.6667, 0.3417], ["H", 0.6667, 0.1667, 0.3417], ["H", 0.8333, 0.5, 0.3417], ["H", 0.0, 0.8333, 0.3417], ["H", 1.0, 0.3333, 0.3417], ["Ga", 0.9987, 0.4988, 0.001], ["Ga", 0.1587, 0.8348, 0.9978], ["Ga", 0.9956, 0.9991, 0.0014], ["Ga", 0.1666, 0.3334, 0.0018], ["Ga", 0.3296, 0.6706, 0.0004], ["Ga", 0.326, 0.1643, 0.9987], ["Ga", 0.5008, 0.4981, 0.0006], ["Ga", 0.6616, 0.8291, 0.0004], ["Ga", 0.4986, 0.0009, 0.0001], ["Ga", 0.6664, 0.3307, 0.9998], ["Ga", 0.837, 0.6643, 0.0031], ["Ga", 0.8326, 0.1677, 0.0005], ["N", 0.162, 0.6698, 0.0133], ["N", 0.3289, 0.9984, 0.0125], ["N", 0.1632, 0.1667, 0.0146], ["N", 0.336, 0.5044, 0.0135], ["N", 0.4978, 0.8323, 0.0138], ["N", 0.4973, 0.329, 0.0125], ["N", 0.6686, 0.6664, 0.0136], ["N", 0.8267, 0.9972, 0.0134], ["N", 0.6646, 0.1655, 0.0142], ["N", 0.8307, 0.4935, 0.0152], ["N", 0.9996, 0.8356, 0.0151], ["N", 0.0, 0.3327, 0.0146], ["Ga", 0.1657, 0.6678, 0.0551], ["Ga", 0.3323, 0.9995, 0.0545], ["Ga", 0.1666, 0.1667, 0.0557], ["Ga", 0.3339, 0.5011, 0.0554], ["Ga", 0.4997, 0.8335, 0.0554], ["Ga", 0.4996, 0.332, 0.0548], ["Ga", 0.6671, 0.6671, 0.0556], ["Ga", 0.8324, 0.9998, 0.0553], ["Ga", 0.6664, 0.1666, 0.0554], ["Ga", 0.8329, 0.4983, 0.0561], ["Ga", 0.0013, 0.8342, 0.0559], ["Ga", 0.9998, 0.3331, 0.0558], ["N", 0.0, 0.5, 0.0691], ["N", 0.1667, 0.8333, 0.0691], ["N", 0.0, 0.0, 0.0691], ["N", 0.1667, 0.3333, 0.0691], ["N", 0.3333, 0.6667, 0.0691], ["N", 0.3333, 0.1667, 0.0691], ["N", 0.5, 0.5, 0.0691], ["N", 0.6667, 0.8333, 0.0691], ["N", 0.5, 0.0, 0.0691], ["N", 0.6667, 0.3333, 0.0691], ["N", 0.8333, 0.6667, 0.0691], ["N", 0.8333, 0.1667, 0.0691], ["Ga", 0.0, 0.5, 0.1109], ["Ga", 0.1667, 0.8333, 0.1109], ["Ga", 0.0, 0.0, 0.1109], ["Ga", 0.1667, 0.3333, 0.1109], ["Ga", 0.3333, 0.6667, 0.1109], ["Ga", 0.3333, 0.1667, 0.1109], ["Ga", 0.5, 0.5, 0.1109], ["Ga", 0.6667, 0.8333, 0.1109], ["Ga", 0.5, 0.0, 0.1109], ["Ga", 0.6667, 0.3333, 0.1109], ["Ga", 0.8333, 0.6667, 0.1109], ["Ga", 0.8333, 0.1667, 0.1109], ["N", 0.1667, 0.6667, 0.1245], ["N", 0.3333, 1.0, 0.1245], ["N", 0.1667, 0.1667, 0.1245], ["N", 0.3333, 0.5, 0.1245], ["N", 0.5, 0.8333, 0.1245], ["N", 0.5, 0.3333, 0.1245], ["N", 0.6667, 0.6667, 0.1245], ["N", 0.8333, 1.0, 0.1245], ["N", 0.6667, 0.1667, 0.1245], ["N", 0.8333, 0.5, 0.1245], ["N", 0.0, 0.8333, 0.1245], ["N", 1.0, 0.3333, 0.1245], ["Ga", 0.1667, 0.6667, 0.1663], ["Ga", 0.3333, 1.0, 0.1663], ["Ga", 0.1667, 0.1667, 0.1663], ["Ga", 0.3333, 0.5, 0.1663], ["Ga", 0.5, 0.8333, 0.1663], ["Ga", 0.5, 0.3333, 0.1663], ["Ga", 0.6667, 0.6667, 0.1663], ["Ga", 0.8333, 1.0, 0.1663], ["Ga", 0.6667, 0.1667, 0.1663], ["Ga", 0.8333, 0.5, 0.1663], ["Ga", 0.0, 0.8333, 0.1663], ["Ga", 1.0, 0.3333, 0.1663], ["N", 0.0, 0.5, 0.18], ["N", 0.1667, 0.8333, 0.18], ["N", 0.0, 0.0, 0.18], ["N", 0.1667, 0.3333, 0.18], ["N", 0.3333, 0.6667, 0.18], ["N", 0.3333, 0.1667, 0.18], ["N", 0.5, 0.5, 0.18], ["N", 0.6667, 0.8333, 0.18], ["N", 0.5, 0.0, 0.18], ["N", 0.6667, 0.3333, 0.18], ["N", 0.8333, 0.6667, 0.18], ["N", 0.8333, 0.1667, 0.18], ["Ga", 0.0, 0.5, 0.2218], ["Ga", 0.1667, 0.8333, 0.2218], ["Ga", 0.0, 0.0, 0.2218], ["Ga", 0.1667, 0.3333, 0.2218], ["Ga", 0.3333, 0.6667, 0.2218], ["Ga", 0.3333, 0.1667, 0.2218], ["Ga", 0.5, 0.5, 0.2218], ["Ga", 0.6667, 0.8333, 0.2218], ["Ga", 0.5, 0.0, 0.2218], ["Ga", 0.6667, 0.3333, 0.2218], ["Ga", 0.8333, 0.6667, 0.2218], ["Ga", 0.8333, 0.1667, 0.2218], ["N", 0.1667, 0.6667, 0.2354], ["N", 0.3333, 1.0, 0.2354], ["N", 0.1667, 0.1667, 0.2354], ["N", 0.3333, 0.5, 0.2354], ["N", 0.5, 0.8333, 0.2354], ["N", 0.5, 0.3333, 0.2354], ["N", 0.6667, 0.6667, 0.2354], ["N", 0.8333, 1.0, 0.2354], ["N", 0.6667, 0.1667, 0.2354], ["N", 0.8333, 0.5, 0.2354], ["N", 0.0, 0.8333, 0.2354], ["N", 1.0, 0.3333, 0.2354], ["H", 0.3333, 1.0, 0.2572], ["H", 0.1667, 0.1667, 0.2572], ["H", 0.3333, 0.5, 0.2572], ["H", 0.5, 0.8333, 0.2572], ["H", 0.6667, 0.6667, 0.2572], ["H", 0.6667, 0.1667, 0.2572], ["H", 0.8333, 0.5, 0.2572], ["H", 0.0, 0.8333, 0.2572], ["H", 1.0, 0.3333, 0.2572], ["O", 0.36, 0.0467, 0.7896], ["Ta", 0.9607, 0.9697, 0.7601], ["Ta", 0.3605, 0.1643, 0.8804], ["O", 0.0838, 0.4342, 0.9088], ["Ta", 0.6029, 0.7722, 0.7764], ["O", 0.5014, 0.0222, 0.6375], ["O", 0.0978, 0.2454, 0.6974], ["O", 0.5007, 0.91, 0.9086], ["O", 0.0204, 0.4502, 0.8536], ["O", 0.212, 0.5441, 0.6944], ["O", 0.783, 0.8034, 0.7711], ["Ta", 0.2368, 0.2104, 0.7176], ["O", 0.7992, 0.952, 0.9091], ["O", 0.0951, 0.1586, 0.9129], ["Ta", 0.0766, 0.3515, 0.8293], ["In", 0.5534, 0.0141, 0.8701], ["Ta", 0.5865, 0.6506, 0.935], ["O", 0.4025, 0.9215, 0.8413], ["O", 0.647, 0.0136, 0.6874], ["Ta", 0.8274, 0.034, 0.8259], ["O", 0.8647, 0.9957, 0.7317], ["O", 0.5377, 0.5138, 0.9619], ["O", 0.7043, 0.3378, 0.9608], ["O", 0.0726, 0.867, 0.8093], ["O", 0.9868, 0.6085, 0.6906], ["Ta", 0.326, 0.031, 0.664], ["O", 0.2207, 0.0816, 0.6883], ["O", 0.2982, 0.6752, 0.961], ["O", 0.7459, 0.5938, 0.8065], ["O", 0.5897, 0.3078, 0.8096], ["O", 0.0511, 0.8768, 0.7436], ["O", 0.5446, 0.6694, 0.7383], ["O", 0.3846, 0.1843, 0.7342], ["Ta", 0.2609, 0.9269, 0.8203], ["O", 0.974, 0.8316, 0.6903], ["O", 0.3078, 0.6466, 0.8748], ["O", 0.2813, 0.154, 0.9609], ["O", 0.6047, 0.6837, 0.8917], ["O", 0.8644, 0.2231, 0.8124], ["O", 0.2792, 0.6, 0.7536], ["Ta", 0.9669, 0.6998, 0.9316], ["O", 0.6601, 0.9029, 0.8099], ["O", 0.1432, 0.7059, 0.9146], ["In", 0.6591, 0.8813, 0.7164], ["In", 0.6753, 0.0056, 0.9362], ["O", 0.6806, 0.8318, 0.6346], ["O", 0.2702, 0.0745, 0.8464], ["O", 0.5767, 0.9017, 0.7556], ["Ta", 0.0768, 0.7681, 0.7146], ["O", 0.7684, 0.6796, 0.9267], ["O", 0.5263, 0.4702, 0.8486], ["O", 0.7521, 0.0787, 0.86], ["Ta", 0.8477, 0.3522, 0.9386], ["O", 0.9866, 0.9856, 0.9628], ["O", 0.9558, 0.5371, 0.7989], ["O", 0.2416, 0.7542, 0.7988], ["Ta", 0.1313, 0.0477, 0.936], ["O", 0.4617, 0.7273, 0.692], ["O", 0.3703, 0.6907, 0.6379], ["O", 0.2544, 0.425, 0.8415], ["O", 0.9557, 0.0475, 0.7966], ["Ta", 0.5587, 0.4755, 0.8107], ["O", 0.3641, 0.3234, 0.8918], ["In", 0.9311, 0.6847, 0.8279], ["Ta", 0.972, 0.2175, 0.6682], ["O", 0.6871, 0.3296, 0.6395], ["O", 0.1144, 0.4247, 0.7917], ["O", 0.9022, 0.65, 0.9681], ["O", 0.0964, 0.2855, 0.6376], ["O", 0.3272, 0.1461, 0.6359], ["O", 0.1879, 0.3587, 0.9627], ["O", 0.8416, 0.8978, 0.8524], ["Ta", 0.1329, 0.6121, 0.8775], ["O", 0.6918, 0.7432, 0.6831], ["O", 0.1308, 0.1508, 0.7502], ["O", 0.5357, 0.1896, 0.8793], ["O", 0.6574, 0.2626, 0.7592], ["O", 0.3565, 0.407, 0.716], ["O", 0.4355, 0.3572, 0.779], ["Ta", 0.1339, 0.5996, 0.778], ["O", 0.4994, 0.1494, 0.6817], ["O", 0.017, 0.4701, 0.9615], ["O", 0.8506, 0.2935, 0.6792], ["O", 0.5016, 0.5293, 0.6397], ["In", 0.8526, 0.4959, 0.6592], ["O", 0.2489, 0.8525, 0.695], ["Ta", 0.5339, 0.6935, 0.6567], ["O", 0.8331, 0.6687, 0.6399], ["In", 0.1964, 0.6698, 0.6638], ["O", 0.0297, 0.529, 0.6369], ["O", 0.0136, 0.177, 0.8494], ["O", 0.8543, 0.6729, 0.8697], ["In", 0.7808, 0.3377, 0.7953], ["O", 0.7903, 0.2123, 0.9105], ["Ta", 0.6566, 0.1455, 0.6635], ["Ta", 0.4762, 0.2164, 0.7697], ["O", 0.8837, 0.5142, 0.9162], ["O", 0.5047, 0.9973, 0.9614], ["O", 0.4998, 0.6094, 0.799], ["In", 0.3339, 0.8845, 0.9335], ["O", 0.8319, 0.1773, 0.9615], ["O", 0.213, 0.8506, 0.64], ["O", 0.8862, 0.0243, 0.6735], ["O", 1.0, 0.9564, 0.6337], ["In", 0.4023, 0.5147, 0.8742], ["Ta", 0.2072, 0.5008, 0.9401], ["Ta", 0.8091, 0.7976, 0.8864], ["O", 0.998, 0.8666, 0.9111], ["In", 0.9273, 0.1536, 0.8905], ["O", 0.0695, 0.6469, 0.7446], ["Ta", 0.8719, 0.8492, 0.6618], ["Ta", 0.3548, 0.5754, 0.7205], ["O", 0.1259, 0.7386, 0.8525], ["O", 0.7985, 0.1428, 0.6361], ["O", 0.6296, 0.8048, 0.9595], ["O", 0.2786, 0.0292, 0.9107], ["O", 0.3854, 0.5552, 0.9223], ["O", 0.1503, 0.8531, 0.957]]}, "definitions": "The barrier for holes is the channel's valence edge less the insulator's, and that for electrons is the insulator's conduction edge less the channel's. By our own rule, the glass's valence edge passes over one filled level for every 20 anions, which in oxides usually puts it 0.2 to 0.7 eV under the highest, and with nitrogen can put it further. Its conduction edge passes over up to as many empty levels that are spread over fewer than ten atoms.", "run_times": ["r²SCAN and HSE06 on the channel's crystal (4 atoms): 11 s on 16 vCPUs (Intel Xeon).", "melt, quench and vibrations of the glass with PET-MAD, 6 runs (96 atoms): 2,368 to 2,606 s each on 4 vCPUs (AMD EPYC).", "r²SCAN relaxation of the glass in the DFT code, 6 runs (96 atoms): 243 to 528 s each on 16 vCPUs (AMD EPYC).", "levels of the glass in the DFT code, once with HSE06 and twice with dielectric-dependent PBE0, 6 runs (96 atoms): 219 to 619 s each on 16 vCPUs (AMD EPYC, Intel Xeon).", "melt and quench of the insulator on the channel with PET-MAD, 10 runs (286 atoms): 1,297 to 4,021 s each on 16 vCPUs (AMD EPYC).", "r²SCAN relaxation of the stack in the DFT code, 10 runs (376 atoms): 356 to 1,114 s each on 16 vCPUs (AMD EPYC, Intel Xeon)."]}